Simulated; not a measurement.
{"formula": "ScZr2Ni3Al3", "space_group": "Amm2", "property": "orbital make-up of the electronic states", "method": {"name": "r²SCAN, with Löwdin's projections of the states", "program": "our DFT code", "known_error": "In our tests on 61 crystals, our DFT code and VASP agreed within 0.05 eV on a centre and 1 point on a share nine times in ten, but another choice of orbitals often changes a share by 10 to 60% of itself, and typically moves a centre by 0.1 eV, or by 0.3 for an early metal's d and 0.7 for a metal's p."}, "notes": ["Our DFT code projects the states on free atoms' orbitals, made orthogonal by Löwdin's method, and our own script averages over energy, so counts and shares are approximate.", "A shell's centre is the mean energy of the middle 80% of its filled states, over all its element's atoms, and its marks are the means around their 10% and 90% points. Its count includes its share of the bonds, so a formally empty shell has one too.", "Energies are from the Fermi level, and states are counted down to −12 eV, or −17 for Sc 3d, Zr 4d and Al 3p. A shell may have gaps between its marks, so its centre is a mean and needn't be a level. Weight in a distant band can pull a mark far out, and the centre too.", "Densities of states are of both spins, and are converged to about 5%, except beside narrow peaks and in dips. Those at the Fermi level are averaged over about 0.1 eV, so beside a steep edge they take in its tail.", "The rest of the states lies in shells that aren't named, such as most elements' outer s, or in no orbital, as between the atoms. Most metals' empty p shells aren't projected on, so their neighbours' counts and shares take in part of that weight.", "The d shell of Sc is wide enough to take in part of the neighbours' states, so its weight in the filled states and at the Fermi level can be too high."], "structure": {"cell": {"a": 3.445, "b": 11.946, "c": 6.904}, "sites": [["Sc", "2a", 0, 0, 0], ["Zr", "4d", 0, 0.2061, 0.3835], ["Ni", "2a", 0, 0, 0.5863], ["Ni", "4e", 0.5, 0.1687, 0.0916], ["Al", "2b", 0.5, 0, 0.3387], ["Al", "4e", 0.5, 0.1233, 0.714]], "relaxed_in": "r²SCAN", "starting_structure": "a calculated one from the Open Quantum Materials Database"}, "values": {"filled_shells": {"Sc 3d": {"electrons_per_atom": 1.9, "centre_eV": -1.95, "lower_mark_eV": -4.6, "upper_mark_eV": -0.3}, "Zr 4d": {"electrons_per_atom": 3.1, "centre_eV": -2.29, "lower_mark_eV": -4.8, "upper_mark_eV": -0.4}, "Ni 3d": {"electrons_per_atom": 8.8, "centre_eV": -2.26, "lower_mark_eV": -3.2, "upper_mark_eV": -1.2}, "Al 3p": {"electrons_per_atom": 2.5, "centre_eV": -2.84, "lower_mark_eV": -6.0, "upper_mark_eV": -0.5}}, "states_at_the_fermi_level_per_eV_per_atom": 0.48, "mean_states_per_eV_per_atom_in_ranges_from_the_fermi_level": {"−1.5 to 0 eV": 0.7, "−0.3 to 0 eV": 0.59, "0 to 0.3 eV": 0.41, "0 to 1.5 eV": 0.59}, "shares_at_the_fermi_level_percent": {"Zr 4d": 30, "Ni 3d": 23, "Al 3p": 23, "Sc 3d": 12, "the rest": 12}, "states_at_the_fermi_level_per_eV_per_atom_of_its_element": {"Sc 3d": 0.5, "Zr 4d": 0.65, "Ni 3d": 0.33, "Al 3p": 0.33}}, "ground_state": {"method": "r²SCAN", "program": "our DFT code", "energy_above_hull_meV_per_atom": 0, "magnetic_order": "none"}, "notes_on_the_results": {"notes": ["Within 1.5 eV of the Fermi level the density of states, per eV and atom and averaged over about 0.1 eV, is highest (0.96) at +1.15 eV. Within 1.5 eV of the Fermi level it is lowest (0.34) at +0.35 eV."]}, "run_times": {"this_property": ["Our DFT code, r²SCAN single point with density of states (9 atoms, 360 k-points, 2,299-point k-mesh for the density of states): 48 s on 16 vCPUs (AMD EPYC)."]}}